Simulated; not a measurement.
{"formula": "Cs2RbMnH6", "space_group": "I4/mmm", "property": "relaxed structure and formation energy", "method": {"name": "r²SCAN", "program": "dft", "known_error": "On magnetic metals in our tests, it missed measured formation enthalpies by 0.08 eV per atom and volumes by 2% on average. Its competing phases and elements may have used any of our builds. Put on one zero, their energies agreed within 0.13 meV per atom in nine of ten, but about one magnetic run in fifty ended in another state."}, "notes": ["A learned potential took the relaxation's first steps, and DFT finished it. No distortion of lower symmetry was looked for, except any that an order of spins or orbitals brings, so the crystal may be unstable against one.", "The hull is built from a list of measured and predicted phases of these elements, in the same method. Most of those were relaxed by a learned potential and then loosely by DFT, which in a few left the potential's cell as it was.", "In our tests the cohesive energies of 22 transition metals missed by 0.4 eV per atom on average, and a compound carries its elements' errors in proportion.", "The formation energy leaves out zero-point energy, which matters with so much hydrogen.", "A label such as H1 counts that element's sites, in the structure's order.", "The formation energy is relative to bcc Cs, bcc Rb, antiferromagnetic δ-Mn (lower in r²SCAN than its usual form) and H₂ molecules.", "r²SCAN can give a metal moments that are too large, or that the real one lacks, and can choose the wrong order."], "caution": "Some of these results are doubtful; see the notes after them.", "structure": {"cell": {"a": 6.315, "c": 9.598}, "sites": [["Cs", "4d", 0, 0.5, 0.25], ["Rb", "2a", 0, 0, 0], ["Mn", "2b", 0, 0, 0.5], ["H", "4e", 0, 0, 0.2953], ["H", "8h", 0.3091, 0.3091, 0]], "relaxed_in": "r²SCAN", "before_relaxation": {"source": "a calculated one from the Alexandria database", "space_group": "Fm-3m", "cell": {"a": 8.788}, "sites": [["Cs", "8c", 0.25, 0.25, 0.25], ["Rb", "4a", 0, 0, 0], ["Mn", "4b", 0.5, 0.5, 0.5], ["H", "24e", 0.31, 0, 0]]}}, "values": {"formation_energy_eV_per_atom": -0.21, "energy_above_hull_meV_per_atom": 28, "cohesive_energy_eV_per_atom": 2.15, "band_gap_eV": 0.0, "states_at_fermi_level_per_eV_per_atom": 0.017, "unenhanced_sommerfeld_coefficient_mJ_per_K2_per_mol_of_atoms": 0.04, "density_g_per_cm3": 3.58, "volume_Å3_per_atom": 19.14, "magnetic_order": "ferromagnetic", "kind_of_order_is_decided_in_this_method": null, "net_moment_μB_per_formula_unit": 4.0, "dimensions_of_bonding": 3, "is_polar": false, "nearest_neighbours_Å": {"Mn–H": 1.71, "Rb–H": 2.76, "Cs–H": 3.19}, "neighbours": {"Cs": "12 H (4 at 3.19 and 8 at 3.32 Å) [distorted CsH₁₂ cuboctahedron]", "Rb": "6 H (4 at 2.76 and 2 at 2.83 Å) [RbH₆ octahedron]", "Mn": "6 H (4 at 1.71 and 2 at 1.96 Å) [MnH₆ octahedron, uneven bonds]", "H1": "1 Mn at 1.96 Å, 1 Rb at 2.83 Å and 4 Cs at 3.19 Å", "H2": "1 Mn at 1.71 Å, 1 Rb at 2.76 Å and 4 Cs at 3.32 Å"}, "shortest_distances_of_other_pairs_Å": {"Cs–Rb": 3.97, "Cs–Mn": 3.97}, "lowest_mixture_of_other_formulas": [{"formula": "Cs3MnH5", "space_group": "I4/mcm", "share_of_atoms": 0.45, "formation_energy_eV_per_atom": -0.256, "structure_is_from": "the Materials Project"}, {"formula": "Cs2MnH6", "space_group": "Fm-3m", "share_of_atoms": 0.225, "formation_energy_eV_per_atom": -0.221, "structure_is_by_analogy": true}, {"formula": "Rb2MnH6", "space_group": "Fm-3m", "share_of_atoms": 0.225, "formation_energy_eV_per_atom": -0.212, "structure_is_from": "Alexandria"}, {"formula": "RbH", "space_group": "Fm-3m", "share_of_atoms": 0.1, "formation_energy_eV_per_atom": -0.257, "structure_is_from": "the Materials Project"}], "energy_above_that_mixture_meV_per_atom": 28}, "notes_on_the_results": {"notes": ["The states at the Fermi level are averaged over about 0.1 eV. The mesh of k-points doesn't resolve so few, so they and the Sommerfeld coefficient are only rough.", "The crystal's relaxation began in space group Fm-3m with 10 atoms in the primitive cell, and didn't keep that symmetry.", "Another structure of this formula, one from Alexandria in space group Fm-3m, lies 5 meV per atom above the crystal, which counts as a tie, and has nearly the same volume.", "Any gap is under 0.05 eV, as the valence and conduction bands touch or nearly do. They are at most 0.01 eV apart.", "Its bands, in r²SCAN, touch or overlap only slightly, and that functional can close a real gap."]}, "run_times": {"relaxation_and_ground_state": ["The learned potential PET-OMat, first guess at the structure, which DFT may not use (10 atoms): 7 s on 4 vCPUs (Intel Xeon).", "r²SCAN single point, 5 runs (10 atoms): from 8 s (4×4×4 k-mesh, spin-polarised) to 19 s (8×8×8 k-mesh, spin-polarised) on 4 vCPUs (Intel Xeon), summing to 57 s.", "r²SCAN single point, 8 runs (spin-polarised): from 4 s (20 atoms, 108 k-points, light settings) to 21 s (40 atoms, 64 k-points, light settings) on 16 vCPUs, summing to 67 s.", "r²SCAN relaxation, 3 runs (spin-polarised): from 7 s (10 atoms, 6×6×6 k-mesh, 3 steps) to 43 s (40 atoms, 100 k-points, 4 steps) on 16 vCPUs, summing to 84 s.", "r²SCAN single point, 3 runs (10 atoms, spin-polarised): from 19 s (6×6×6 k-mesh, light settings) to 33 s (8×8×8 k-mesh) on 4 vCPUs (Intel Xeon), summing to 73 s.", "r²SCAN single point, 2 runs (spin-polarised): 8 s (20 atoms, 256 k-points) and 32 s (40 atoms, 128 k-points) on 16 vCPUs.", "r²SCAN relaxation, 2 runs (spin-polarised): 9 s (10 atoms, 6×6×6 k-mesh, 6 steps) and 11 s (20 atoms, 96 k-points, 8 steps) on 16 vCPUs.", "r²SCAN single point, 4 runs (spin-polarised): from 12 s (10 atoms, 200 k-points) to 68 s (20 atoms, 100 k-points) on 4 vCPUs (Intel Xeon), summing to 2.2 min.", "r²SCAN relaxation, 2 runs (20 atoms, 75 k-points, spin-polarised, 5 steps): 73 to 79 s each on 4 vCPUs (Intel Xeon).", "r²SCAN single point with band energies, 5 runs (10 atoms, 200 k-points, spin-polarised): from 20 s (bands at 7 k-points) to 61 s (bands at 351 k-points) on 4 vCPUs (Intel Xeon), summing to 2.9 min.", "Together these used 96 vCPU-minutes."]}}